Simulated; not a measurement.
{"formula": "MoTeS", "space_group": "R3m", "property": "one free layer's structure and bands, and the energy to peel it off the crystal", "method": {"name": "r²SCAN+rVV10", "program": "dft", "known_error": "In our tests its exfoliation energies lay within the wide scatter of measurements for three crystals and 35% under the one measurement for a fourth, the gaps of 11 monolayers were on average a fifth narrower than tunnelling spectra give on a substrate (which itself narrows them), and the ionisation energies of three dichalcogenides were within 0.15 eV of the usual values on a substrate, so that with the narrow gaps their affinities came out 0.4 to 0.6 eV too large, while wide-gap BN's ionisation energy was 1.5 eV too small."}, "notes": ["A layer's two faces differ, and the crystal's layers all point one way, so the free layer's energy includes that of the field across it, which the crystal lacks.", "The layer is polar, so its ionisation energies and affinities are for its lower face and then its upper one, by the heights in its structure.", "The layer's values leave out spin–orbit coupling, which can narrow a gap by several tenths of an eV, and move its edges, where they have Te states.", "The shortest contact between the crystal's layers is Te–S.", "The layer was relaxed with about 14 Å of vacuum between its images, keeping its symmetry, and wasn't tested for distortions or unstable vibrations. Its cell is converged to about 0.3% by its stress, with any steps made between relaxations in fixed cells.", "The space group and the ground state are the bulk crystal's, as are the sizes of the errors in the later notes, though their warnings about the method hold for the layer too.", "The remaining notes are on the crystal's structure and ground state.", "Without spin–orbit coupling, a narrow gap in r²SCAN+rVV10 of a compound of Sb, Te, Hg or Tl can be too wide as well as too narrow."], "caution": "Some of these results are doubtful; see the notes after them.", "structure": {"free_layer": {"layer_group_in_its_standard_setting": "p3m1", "cell": {"a": 3.356, "b": 3.356, "gamma": 120.0}, "columns": ["element", "x", "y", "height_Å"], "atoms": [["Mo", 0.0, 0.0, 0.209], ["Te", 0.3333, 0.6667, -1.676], ["S", 0.3333, 0.6667, 1.676]], "relaxed_in": "r²SCAN+rVV10"}, "bulk_crystal": {"cell": {"a": 3.356, "c": 19.789}, "sites": [["Mo", "3a", 0, 0, 0], ["Te", "3a", 0, 0, 0.2377], ["S", "3a", 0, 0, 0.4073]], "relaxed_in": "r²SCAN+rVV10", "starting_structure": "a calculated one from the Open Quantum Materials Database"}}, "values": {"exfoliation_energy_meV_per_Å2": 28.1, "exfoliation_energy_meV_per_atom": 91, "exfoliation_energy_from_a_better_stacking_meV_per_Å2": 29.0, "layer_band_gap_eV": 1.09, "layer_gap_is_direct": false, "layer_least_direct_gap_eV": 1.5, "layer_valence_top_at": "Γ", "layer_conduction_bottom_at": "K", "layer_ionisation_energy_eV": [4.56, 6.08], "layer_electron_affinity_eV": [3.47, 4.99], "layer_step_in_vacuum_level_eV": 1.51, "layer_magnetic_order": "none", "layer_thickness_between_outermost_nuclei_Å": 3.35, "layer_strain_when_freed_percent": 0.0, "layer_spacing_in_the_crystal_Å": 6.6, "shortest_contact_between_layers_Å": 3.77}, "ground_state": {"method": "r²SCAN+rVV10", "program": "dft", "energy_above_hull_meV_per_atom": 59, "magnetic_order": "none"}, "notes_on_the_results": {"notes": ["By an estimate from runs of rigid layers, the crystal would gain 0.9 meV/Å² by sliding its layers to another stacking.", "Where the edges lie is less sure than the gap, since other valleys may come close.", "The layer's gap in HSE06 isn't given, since that is set up only for a layer with a gap of its own whose two faces' vacuum levels differ by under 0.5 eV.", "In the DFT code's r²SCAN+rVV10, with no dipole correction, the layer's gap is 1.09 eV with spin–orbit coupling and 1.11 eV without. Without the dipole correction, the field of the layer's images can move both these results, so neither can be set against the 1.09 eV that it has with that correction.", "The gap with spin–orbit coupling isn't given as a value, since its run lacks a dipole correction."]}, "run_times": {"this_property": ["r²SCAN+rVV10 single point, 8 runs (3 atoms): from 4 s (49 k-points, cell with vacuum) to 14 s (486 k-points) on 4 vCPUs (AMD EPYC), summing to 74 s.", "r²SCAN+rVV10 relaxation in a fixed cell, 2 runs (3 atoms, 81 k-points, cell with vacuum): 8 s (4 steps) and 11 s (5 steps) on 4 vCPUs (AMD EPYC).", "r²SCAN+rVV10 single point with band energies, 4 runs (3 atoms, 49 k-points, cell with vacuum): from 5 s (bands at 9 k-points) to 15 s (bands at 39 k-points) on 4 vCPUs (AMD EPYC), summing to 32 s.", "r²SCAN+rVV10+SOC single point with band energies (3 atoms, 36 k-points, bands at 12 k-points, cell with vacuum): 18 s on 4 vCPUs (AMD EPYC).", "Together these used 9.5 vCPU-minutes."]}}